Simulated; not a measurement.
{"material": "amorphous Sc₀.₉Ta₀.₁O₁.₃₇N₀.₁₅ on monolayer WSe₂", "family": "amorphous insulators on monolayer channels", "design": {"channel": "WSe2", "host": "Sc", "guest": "Ta", "share": 0.1, "nitrogen": 0.1}, "what": "band alignment of amorphous Sc₀.₉Ta₀.₁O₁.₃₇N₀.₁₅ and monolayer WSe₂, as the mean of 11 stacks", "method": "A stack is periodic, with one perfect trigonal prismatic sheet of 12 formula units between the two faces of a film of the insulator. The film was melted and quenched alone by the learned potential PET-MAD, with every mass set to 25 u, and four hydrogens on each face, which extra anions balance (two H₂O in an oxide). Restraints kept it within 21 Å, the anions apart, and each hydrogen on an anion near its face. That potential, with D3's dispersion, laid the sheet on the film and set the stack's height. Then r²SCAN+rVV10 relaxed its atoms for up to about eight steps at Γ, and r²SCAN at one other k-point lined up the sheet and the film's middle by the potentials at their atoms. The insulator's edges are medians over 6 cells of the glass alone, which PET-MAD quenched and r²SCAN relaxed. They are from PBE0 with 1/ε∞ of exact exchange, in one snapshot of PET-MAD's zero-point and 300 K vibrations. The sheet is cut from the 2H crystal, as r²SCAN+rVV10 relaxes that. Its edges are the free sheet's in HSE06, each moved as spin–orbit coupling moves r²SCAN's. The code is our DFT code, but for the crystal, the spin–orbit shifts and the glass's ε∞, which are VASP's. VASP is version 6.6.1, in our patched build r9 for the channel, and our patched build r10 for the permittivity. Stacks and cells of the glass are tested by their structures, with limits of our own, and those that fail are left out of the means. A stack fails if its film flew apart in the melt, if its film is polarised, if it holds a molecule of N₂, or if it partly crystallised. A cell of the glass fails for either of the last two reasons, and also counts as partly crystallised if neighbouring cations' bond-order vectors q₆ overlap by over 0.5 on average. One with a bond between two anions is also run in r²SCAN on 2×2×2 k-points, and fails unless it has a gap of at least 0.5 eV there. Any that fail several tests are counted under only one. The method's own check against measurements was made without these tests. A film counts as polarised if its ions' formal charges, such as −2 for O, add up to a dipole of over 15 e Å, or if its potential varies by over 1 eV with depth. That potential is r²SCAN's at the atoms, less the bulk glass's, averaged over each of six layers 3 Å deep, and without the part that the two surfaces share in the median of this design's films. PET-MAD gives forces in two ways, as the gradient of its energy and by a quicker direct prediction, which needn't agree with it. The glass alone was quenched with the gradient. The stacks, and the glasses in the method's own check against measurements, were quenched with the direct forces. The optical permittivity is from r²SCAN in VASP.", "check_against_measurements": {"summary": "This method failed its check, against 20 barriers for holes by photoemission on MoS₂ and WS₂ of one or more layers. A change of insulator was 1.31 eV off (root mean square), where 0.5 was allowed and predicting no change gives 1.28. The values were 1.0 eV off, and the worst, one each of TiO₂ and ZnO, 2.5 eV. Three changes of channel on silica were 0.95 eV off, against 0.57. Six conduction edges by internal photoemission were from 0.4 eV too low to 1.4 eV too high. These figures are from before hydrogen was tethered to the anions in the melt. The channel's gap, which the barrier for electrons subtracts, is unchecked, as are the density, the permittivity and the bonds.", "properties": {}}, "caveats": ["A stack has a gap if r²SCAN gives it over 0.3 eV at its one k-point. The others are averaged in, and the mean is unsound if they are the majority.", "By our own rule, a cell is partly crystallised if its cations' strongest Bragg peak is over half a perfect crystal's. Glassy ones have 0.15 to 0.4 of it, and some lie between.", "The hybrid's gaps of these glasses can miss those of real films by about 2 eV either way. Silica's is 9.9 eV against a measured 8.9 (Afanas'ev and Stesmans, 2000).", "The quick quench leaves defects in some films, such as molecules of water, or silicon with under four anions."], "caution": "Some of these results are doubtful; see the notes after them.", "percent_of_stacks_with_a_gap": 100.0, "channel_gap_ev": 1.763, "values": {"electron_barrier_ev": 1.531, "hole_barrier_ev": 1.609, "insulator_gap_ev": 4.903, "density_g_cm3": 4.243, "optical_permittivity": 4.448}, "standard_errors_of_sampling": {"electron_barrier_ev": 0.113, "hole_barrier_ev": 0.144, "insulator_gap_ev": 0.124, "density_g_cm3": 0.035, "optical_permittivity": 0.051}, "standard_deviation_between_stacks_ev": 0.319, "with_the_glass_edges_from": {"r2scan": {"electron_barrier_ev": 0.926, "hole_barrier_ev": 0.821}, "hse06": {"electron_barrier_ev": 1.376, "hole_barrier_ev": 1.329}, "dielectric_dependent_pbe0_at_rest": {"electron_barrier_ev": 1.657, "hole_barrier_ev": 1.583}}, "tests_of_the_structures": {"stacks": {"calculated": 16, "passed": 11, "polarised": 4, "partly_crystallised": 1}, "cells_of_the_glass": {"calculated": 6, "passed": 6}}, "estimate_for_four_sheets": {"how": "No such stack was calculated. Four free sheets' edges are placed by the potentials at their outermost sheet's atoms, in the monolayer's line-up. They are from a 6×6 k-mesh, which can widen the gap by about 0.1 eV.", "electron_barrier_ev": 1.647, "hole_barrier_ev": 1.666, "channel_gap_ev": 1.59}, "definitions": "The barrier for holes is the channel's valence edge less the insulator's, and that for electrons is the insulator's conduction edge less the channel's. By our own rule, the glass's valence edge passes over one filled level for every 20 anions, which in oxides usually puts it 0.2 to 0.7 eV under the highest, and with nitrogen can put it further. Its conduction edge passes over up to as many empty levels that are spread over fewer than ten atoms.", "notes_on_the_results": {"caveats": ["The barriers rest on the dipoles of the film's faces, which the potential and the assumed amount of hydrogen set, and the standard errors leave that out. The potential feels no long-range field, and nothing keeps a film unpolarised. So a stack's barriers are for the film's middle, between faces whose own can differ by up to 1 eV in the stacks that count. An insulator that is grown on a sheet may meet it quite differently, and its screening of the sheet's gap isn't included."]}, "run_times": ["r²SCAN and HSE06 on the channel in our DFT code, 2 runs (3 to 12 atoms): 24 to 45 s each on 16 vCPUs (AMD EPYC, Intel Xeon).", "melt and quench of the film with PET-MAD, 16 runs (138 atoms): 1,621 to 3,573 s each on 4 vCPUs (AMD EPYC).", "relaxation of the sheet on the film with PET-MAD and D3, 16 runs (174 atoms): 411 to 830 s each on 4 vCPUs (AMD EPYC).", "r²SCAN+rVV10 relaxation of the stack in our DFT code, 16 runs (174 atoms): 95 to 420 s each on 16 vCPUs (AMD EPYC, Intel Xeon).", "melt, quench and vibrations of the glass with PET-MAD, on its energy's gradient, 6 runs (106 atoms): 3,621 to 3,805 s each on 4 vCPUs (AMD EPYC).", "r²SCAN relaxation of the glass in our DFT code, 6 runs (106 atoms): 152 to 903 s each on 16 vCPUs (AMD EPYC, Intel Xeon).", "levels of the glass in our DFT code, once with HSE06 and twice with dielectric-dependent PBE0, 6 runs (106 atoms): 280 to 462 s each on 16 vCPUs (AMD EPYC, Intel Xeon)."]}